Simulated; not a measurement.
{"formula": "K3La3HfSe8", "space_group": "R-3m", "property": "relaxed structure and formation energy", "method": {"name": "r²SCAN+rVV10", "program": "dft"}, "notes": ["A learned potential took the relaxation's first steps, and DFT finished it. No distortion of lower symmetry was looked for, except any that an order of spins or orbitals brings, so the crystal may be unstable against one.", "The values with spin–orbit coupling rest on a further run, with no atom moved. All the others leave it out.", "The hull is built from a list of measured and predicted phases of these elements, in the same method. Most of those were relaxed by a learned potential and then loosely by DFT, which in a few left the potential's cell as it was.", "In our tests the cohesive energies of 22 transition metals missed by 0.4 eV per atom on average, and a compound carries its elements' errors in proportion.", "A label such as Se1 counts that element's sites, in the structure's order.", "The formation energy is relative to bcc K, double hcp La, hcp Hf and trigonal Se.", "Our list of phases has no other structure of this formula, so none was compared.", "The gap in r²SCAN+rVV10 is typically 20 to 30% too narrow, by our tests.", "With spin–orbit coupling a gap in r²SCAN+rVV10 is usually too narrow, so it needn't be nearer the real one than the gap without."], "values": {"formation_energy_eV_per_atom": -1.957, "energy_above_hull_meV_per_atom": 29, "cohesive_energy_eV_per_atom": 4.87, "band_gap_eV": 2.1, "gap_is_direct": true, "least_direct_gap_eV": 2.1, "density_g_per_cm3": 4.58, "volume_Å3_per_atom": 32.46, "magnetic_order": "none", "formation_energy_with_spin_orbit_eV_per_atom": -1.957, "band_gap_with_spin_orbit_eV": 1.96, "least_direct_gap_with_spin_orbit_eV": 1.96, "dimensions_of_bonding": 3, "is_polar": false, "nearest_neighbours_Å": {"Hf–Se": 2.72, "La–Se": 2.98, "K–Se": 3.28}, "neighbours": {"K": "6 Se (2 at 3.28 and 4 at 3.30 Å) [KSe₆ octahedron, angles 72 to 108°]", "La": "6 Se (2 at 2.98 and 4 at 3.02 Å) [LaSe₆ octahedron, angles 78 to 102°]", "Hf": "6 Se at 2.72 Å [HfSe₆ octahedron]", "Se1": "3 La at 2.98 Å and 3 K at 3.28 Å", "Se2": "1 Hf at 2.72 Å, 2 La at 3.02 Å and 2 K at 3.30 Å"}, "lowest_mixture_of_other_formulas": [{"formula": "KLaSe2", "space_group": "R-3m", "share_of_atoms": 0.8, "formation_energy_eV_per_atom": -2.097, "structure_is_by_analogy": true}, {"formula": "HfSe2", "space_group": "P-3m1", "share_of_atoms": 0.2, "formation_energy_eV_per_atom": -1.545, "structure_is_from": "the Materials Project"}], "energy_above_that_mixture_meV_per_atom": 29}, "structure": {"cell": {"a": 8.575, "c": 22.942}, "sites": [["K", "9d", 0.5, 0, 0.5], ["La", "9e", 0.5, 0, 0], ["Hf", "3a", 0, 0, 0], ["Se", "6c", 0, 0, 0.2607], ["Se", "18h", 0.1512, 0.8488, 0.0668]], "relaxed_in": "r²SCAN+rVV10", "before_relaxation": {"source": "a calculated one from the Alexandria database", "space_group": "R-3m", "cell": {"a": 8.626, "c": 23.432}, "sites": [["K", "9d", 0.5, 0, 0.5], ["La", "9e", 0.5, 0, 0], ["Hf", "3a", 0, 0, 0], ["Se", "6c", 0, 0, 0.2621], ["Se", "18h", 0.1513, 0.8487, 0.0655]]}}, "notes_on_the_results": {"notes": ["Through its 6 Se, La shares edges with 4 La and 2 Hf. Through its 6 Se, Hf shares edges with 6 La. That count leaves out K.", "No moments survive from a start with parallel spins.", "The band gap is direct, at Γ."], "on_the_method": {"known_error": "On compounds with a large volume per atom in our tests, it missed measured formation enthalpies by 0.06 eV per atom and volumes by 1.7% on average. Its competing phases and elements may have used any of our builds. Put on one zero, their energies agreed within 0.13 meV per atom in nine of ten, but about one magnetic run in fifty ended in another state."}}, "run_times": {"relaxation_and_ground_state": ["The learned potential PET-MAD, first guess at the structure, which DFT may not use (15 atoms): 12 s on 4 vCPUs (Intel Xeon).", "r²SCAN+rVV10 single point, 3 runs (15 atoms): from 17 s (16 k-points) to 38 s (108 k-points) on 4 vCPUs (Intel Xeon), summing to 89 s.", "r²SCAN+rVV10 relaxation (15 atoms, 25 k-points, 5 steps): 16 s on 16 vCPUs (Intel Xeon).", "r²SCAN+rVV10 single point with band energies (15 atoms, 25 k-points, bands at 35 k-points): 17 s on 16 vCPUs (Intel Xeon).", "r²SCAN+rVV10 single point with band energies (15 atoms, 25 k-points, bands at 3 k-points): 21 s on 4 vCPUs (Intel Xeon).", "r²SCAN+rVV10+SOC single point with band energies, 2 runs (15 atoms, 16 k-points): 19 s (bands at 8 k-points) and 29 s (with a search for the band edges over many further k-points) on 16 vCPUs (Intel Xeon).", "Together these used 30 vCPU-minutes."]}}